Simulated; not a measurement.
{"series": "The ions of W(O)Meₙ, in the gas", "what_changes": "the number of Me ligands, n", "about": "These values are gathered from the members' own records, and the series may have further members that aren't given here. A pair of members is compared in the methods that have both. The methods disagree on it if two put it in opposite orders, each by more than any stated margin, and it's otherwise too close to tell if one is within that margin. Signs are counted likewise. A percentage is null where the mean size is within the margin. Agreement between methods doesn't show that they're right.", "quantities": [{"quantity": "the vertical ionisation energy, in eV", "methods_and_checks": ["Single points in PySCF, in a triple-zeta basis with diffuse functions (quadruple zeta for CCSD(T)), on ωB97X-D3(BJ) structures, with a shared spin–orbit shift and, unless the value is vertical, zero-point energy. A member may never have been made. The check that follows covers only the members that are marked as within it. On 24 measured vertical ionisation energies of transition metals' compounds (d⁰ and d¹⁰ halides and oxides, metallocenes and two carbonyls), ωB97M-V is off by a mean of 0.22 eV (2.3%), which passes the limit of 5% that was set beforehand, as do its trends."], "members": [{"member": "WO", "note": "The methods disagree on the spin of WO: the singlet is lower in r²SCAN-D4, by up to 0.03 eV. The relaxed WO is taken as the triplet in every method.", "ωB97M-V": 8.09, "PBE0-D3(BJ)": 7.76, "r²SCAN-D4": 7.59, "B2GP-PLYP-D3(BJ)": 7.89, "CCSD(T)": 7.95}, {"member": "W(O)Me", "ωB97M-V": 8.05, "PBE0-D3(BJ)": 8.04, "r²SCAN-D4": 7.98, "B2GP-PLYP-D3(BJ)": 7.86, "CCSD(T)": 7.93}, {"member": "W(O)Me2", "note": "The singlet of W(O)Me2 lies too close to its triplet to be sure of its spin.", "ωB97M-V": 8.4, "PBE0-D3(BJ)": 8.36, "r²SCAN-D4": 8.22, "B2GP-PLYP-D3(BJ)": 8.25, "CCSD(T)": 8.36}], "agreement": {"margin": 0.05, "all methods": {"on_each_member's_sign": {"agree": 3, "disagree": 0}, "on_each_pair's_order": {"agree": 2, "disagree": 0, "too_close_to_tell": 1}}, "PBE0-D3(BJ) against ωB97M-V": {"on_each_member's_sign": {"agree": 3, "disagree": 0}, "on_each_pair's_order": {"agree": 2, "disagree": 0, "too_close_to_tell": 1}, "mean_difference": -0.127, "mean_absolute_difference_as_percent_of_the_mean_size": 1.5, "mean_absolute_difference_in_changes_between_members_as_percent_of_their_mean_size": 91.4}, "r²SCAN-D4 against ωB97M-V": {"on_each_member's_sign": {"agree": 3, "disagree": 0}, "on_each_pair's_order": {"agree": 2, "disagree": 0, "too_close_to_tell": 1}, "mean_difference": -0.25, "mean_absolute_difference_as_percent_of_the_mean_size": 3.1, "mean_absolute_difference_in_changes_between_members_as_percent_of_their_mean_size": 122.9}, "B2GP-PLYP-D3(BJ) against ωB97M-V": {"on_each_member's_sign": {"agree": 3, "disagree": 0}, "on_each_pair's_order": {"agree": 2, "disagree": 0, "too_close_to_tell": 1}, "mean_difference": -0.18, "mean_absolute_difference_as_percent_of_the_mean_size": 2.2, "mean_absolute_difference_in_changes_between_members_as_percent_of_their_mean_size": 14.3}, "CCSD(T) against ωB97M-V": {"on_each_member's_sign": {"agree": 3, "disagree": 0}, "on_each_pair's_order": {"agree": 2, "disagree": 0, "too_close_to_tell": 1}, "mean_difference": -0.1, "mean_absolute_difference_as_percent_of_the_mean_size": 1.2, "mean_absolute_difference_in_changes_between_members_as_percent_of_their_mean_size": 28.6}}}, {"quantity": "the adiabatic ionisation energy, in eV", "methods_and_checks": ["Single points in PySCF, in a triple-zeta basis with diffuse functions (quadruple zeta for CCSD(T)), on ωB97X-D3(BJ) structures, with a shared spin–orbit shift and, unless the value is vertical, zero-point energy. A member may never have been made. Each ion has the lowest form that any start reached. Other isomers weren't searched for, and may lie lower. The check that follows covers only the members that are marked as within it. On 23 measured adiabatic ionisation energies of transition metals' compounds (small oxides, carbonyls, Cp compounds and three monofluorides), ωB97M-V is off by a mean of 0.22 eV (2.9%), which passes the limit of 5% that was set beforehand, as do its trends."], "members": [{"member": "WO", "note": "The methods disagree on the spin of WO: the singlet is lower in r²SCAN-D4, by up to 0.03 eV. The relaxed WO is taken as the triplet in every method.", "ωB97M-V": 8.07, "PBE0-D3(BJ)": 7.74, "r²SCAN-D4": 7.58, "B2GP-PLYP-D3(BJ)": 7.88, "CCSD(T)": 7.96}, {"member": "W(O)Me", "ωB97M-V": 7.57, "PBE0-D3(BJ)": 7.52, "r²SCAN-D4": 7.48, "B2GP-PLYP-D3(BJ)": 7.37, "CCSD(T)": 7.49}, {"member": "W(O)Me2", "note": "The singlet of W(O)Me2 lies too close to its triplet to be sure of its spin.", "ωB97M-V": 7.4, "PBE0-D3(BJ)": 7.31, "r²SCAN-D4": 7.17, "B2GP-PLYP-D3(BJ)": 7.18, "CCSD(T)": 7.35}], "agreement": {"margin": 0.05, "all methods": {"on_each_member's_sign": {"agree": 3, "disagree": 0}, "on_each_pair's_order": {"agree": 3, "disagree": 0}}, "PBE0-D3(BJ) against ωB97M-V": {"on_each_member's_sign": {"agree": 3, "disagree": 0}, "on_each_pair's_order": {"agree": 3, "disagree": 0}, "mean_difference": -0.157, "mean_absolute_difference_as_percent_of_the_mean_size": 2.0, "mean_absolute_difference_in_changes_between_members_as_percent_of_their_mean_size": 41.8}, "r²SCAN-D4 against ωB97M-V": {"on_each_member's_sign": {"agree": 3, "disagree": 0}, "on_each_pair's_order": {"agree": 3, "disagree": 0}, "mean_difference": -0.27, "mean_absolute_difference_as_percent_of_the_mean_size": 3.5, "mean_absolute_difference_in_changes_between_members_as_percent_of_their_mean_size": 59.7}, "B2GP-PLYP-D3(BJ) against ωB97M-V": {"on_each_member's_sign": {"agree": 3, "disagree": 0}, "on_each_pair's_order": {"agree": 3, "disagree": 0}, "mean_difference": -0.203, "mean_absolute_difference_as_percent_of_the_mean_size": 2.6, "mean_absolute_difference_in_changes_between_members_as_percent_of_their_mean_size": 4.5}, "CCSD(T) against ωB97M-V": {"on_each_member's_sign": {"agree": 3, "disagree": 0}, "on_each_pair's_order": {"agree": 3, "disagree": 0}, "mean_difference": -0.08, "mean_absolute_difference_as_percent_of_the_mean_size": 1.0, "mean_absolute_difference_in_changes_between_members_as_percent_of_their_mean_size": 9.0}}}, {"quantity": "the adiabatic electron affinity, in eV", "methods_and_checks": ["Single points in PySCF, in a triple-zeta basis with diffuse functions (quadruple zeta for CCSD(T)), on ωB97X-D3(BJ) structures, with a shared spin–orbit shift and, unless the value is vertical, zero-point energy. A member may never have been made. Each ion has the lowest form that any start reached. Other isomers weren't searched for, and may lie lower. The check that follows covers only the members that are marked as within it. On 36 measured adiabatic electron affinities of transition metals' compounds (mostly oxides and carbonyls, with only two halides), ωB97M-V is off by a mean of 0.20 eV (9.8%), which passes the limit of 12% that was set beforehand, as do its trends."], "members": [{"member": "WO", "note": "It's within the check. The methods disagree on the spin of WO: the singlet is lower in r²SCAN-D4, by up to 0.03 eV. The relaxed WO is taken as the triplet in every method. The spin–orbit shift, which is only rough for a transition metal's ions, is 0.10 eV for this value.", "ωB97M-V": 0.99, "PBE0-D3(BJ)": 1.05, "r²SCAN-D4": 1.16, "B2GP-PLYP-D3(BJ)": 0.84, "CCSD(T)": 0.93}, {"member": "W(O)Me", "ωB97M-V": 1.4, "PBE0-D3(BJ)": 1.18, "r²SCAN-D4": 1.12, "B2GP-PLYP-D3(BJ)": 1.33, "CCSD(T)": 1.42}, {"member": "W(O)Me2", "note": "The singlet of W(O)Me2 lies too close to its triplet to be sure of its spin.", "ωB97M-V": 1.1, "PBE0-D3(BJ)": 0.97, "r²SCAN-D4": 0.99, "B2GP-PLYP-D3(BJ)": 1.15, "CCSD(T)": 1.24}], "agreement": {"margin": 0.05, "all methods": {"on_each_member's_sign": {"agree": 3, "disagree": 0}, "on_each_pair's_order": {"agree": 1, "disagree": 1, "too_close_to_tell": 1}}, "PBE0-D3(BJ) against ωB97M-V": {"on_each_member's_sign": {"agree": 3, "disagree": 0}, "on_each_pair's_order": {"agree": 2, "disagree": 1}, "mean_difference": -0.0967, "mean_absolute_difference_as_percent_of_the_mean_size": 11.7, "mean_absolute_difference_in_changes_between_members_as_percent_of_their_mean_size": 68.3}, "r²SCAN-D4 against ωB97M-V": {"on_each_member's_sign": {"agree": 3, "disagree": 0}, "on_each_pair's_order": {"agree": 1, "disagree": 1, "too_close_to_tell": 1}, "mean_difference": -0.0733, "mean_absolute_difference_as_percent_of_the_mean_size": 16.0, "mean_absolute_difference_in_changes_between_members_as_percent_of_their_mean_size": 109.8}, "B2GP-PLYP-D3(BJ) against ωB97M-V": {"on_each_member's_sign": {"agree": 3, "disagree": 0}, "on_each_pair's_order": {"agree": 3, "disagree": 0}, "mean_difference": -0.0567, "mean_absolute_difference_as_percent_of_the_mean_size": 7.7, "mean_absolute_difference_in_changes_between_members_as_percent_of_their_mean_size": 48.8}, "CCSD(T) against ωB97M-V": {"on_each_member's_sign": {"agree": 3, "disagree": 0}, "on_each_pair's_order": {"agree": 3, "disagree": 0}, "mean_difference": 0.0333, "mean_absolute_difference_as_percent_of_the_mean_size": 6.3, "mean_absolute_difference_in_changes_between_members_as_percent_of_their_mean_size": 48.8}}}, {"quantity": "the peak of the total cross section for ionisation by electrons, in Å²", "methods_and_checks": ["The binary-encounter-Bethe (BEB) model, on PySCF's Hartree–Fock orbitals with its threshold moved to DFT's ionisation energy, or on G₀W₀'s levels from ωB97X-D3(BJ). Both have core potentials beyond Ne. On 1 measured peak cross section of a transition metal's compound, BEB on Hartree–Fock's levels is off by 0.30 Å² (2.0%), but that is too few to judge."], "members": [{"member": "WO", "note": "The methods disagree on the spin of WO: the singlet is lower in r²SCAN-D4, by up to 0.03 eV. The relaxed WO is taken as the triplet in every method.", "BEB on Hartree–Fock's levels": 6.37, "BEB on G₀W₀'s levels": 7.66}, {"member": "W(O)Me", "BEB on Hartree–Fock's levels": 9.18, "BEB on G₀W₀'s levels": 10.7}, {"member": "W(O)Me2", "note": "The singlet of W(O)Me2 lies too close to its triplet to be sure of its spin.", "BEB on Hartree–Fock's levels": 11.9, "BEB on G₀W₀'s levels": 13.8}], "agreement": {"BEB on G₀W₀'s levels against BEB on Hartree–Fock's levels": {"on_each_member's_sign": {"agree": 3, "disagree": 0}, "on_each_pair's_order": {"agree": 3, "disagree": 0}, "mean_difference": 1.57, "mean_absolute_difference_as_percent_of_the_mean_size": 17.2, "mean_absolute_difference_in_changes_between_members_as_percent_of_their_mean_size": 11.0}}}, {"quantity": "the mean static electronic polarisability, in Å³", "methods_and_checks": ["ωB97M-V without its VV10 term, in PySCF, with all electrons in x2c-TZVPPall and diffuse functions. The polarisability is the electronic part alone, from the dipole in small static fields. The check that follows covers only the members that are marked as within it. On 16 measured polarisabilities (of hydrides, halides, three metallocenes and OsO4), ωB97M-V is off by a mean of 0.31 Å³ (3.6%), which passes the limit of 6% that was set beforehand, as do its trends."], "members": [{"member": "WO", "note": "The methods disagree on the spin of WO: the singlet is lower in r²SCAN-D4, by up to 0.03 eV. The relaxed WO is taken as the triplet in every method.", "ωB97M-V": 9.79}, {"member": "W(O)Me", "ωB97M-V": 9.52}, {"member": "W(O)Me2", "note": "The singlet of W(O)Me2 lies too close to its triplet to be sure of its spin.", "ωB97M-V": 10.7}]}]}